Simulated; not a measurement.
{"material": "amorphous SiO₂/largely crystalline HfO₂ with an oxide layer of 75% Nd and 25% Sm", "family": "dipole layers between amorphous silica and largely crystalline hafnia", "design": {"dopant": "Sm", "codopant": "Nd", "share": 75}, "added_cations_1e14_per_cm2": {"Nd": 5.44, "Sm": 1.81}, "method": "Learned potentials made this structure. NEP89 quenched the two films, and PET-MAD relaxed them, and then, with every mass set to 25 u, melted the middle of the stack at 5000 K, held it at 3200 K for 4.5 ps, cooled it to 1400 K in 9 ps and then to 100 K, and relaxed it. r²SCAN in our DFT code at 500 eV (PAW, Γ point, dipole correction) then relaxed it for up to 12 steps, towards 0.12 eV/Å. Atoms tagged 0 stayed where the potentials put them, and those tagged 2 moved as one body. The undoped stacks' and crystalline oxides' values were calculated beforehand in our DFT code, with the same PAW files. A threshold shift is the vacuum step of a blank, which is the same stack with a layer of HfO₂, less this stack's. The learned potential is poor for open 4f shells, so it melted La in place of Nd, and only the DFT relaxation tells the two apart. There Nd is trivalent, with its 4f electrons held in the core, so their levels are left out of the gap. The learned potential is poor for open 4f shells, so it melted Y in place of Sm, and only the DFT relaxation tells the two apart. There Sm is trivalent, with its 4f electrons held in the core, so their levels are left out of the gap.", "check_against_measurements": "This method missed its check: for six elements, differences between mean shifts were 0.32 V off, where 0.25 was allowed and predicting no change gives 0.44. That supports a large change's direction, and not its size. The other quantities are unchecked. No measured shift was compared for Nd. No measured shift was compared for Sm.", "limits": "There is no silicon channel, gate metal or fixed charge, and the layer was put at the interface by hand. The potentials have no explicit long-range electrostatics. PET-MAD's energies favour large dipoles more than r²SCAN's do, so it probably exaggerates differences between layers. The slab's free faces can set its gap. The melt's height is fixed by an assumed volume for each oxide, which the added thickness mostly repeats.", "note": "This is one small glass. Its step scatters from glass to glass by 0.6 to 1.2 V, depending on the layer, so only the mean of many is a prediction. A state's shares are as our DFT code divides it among the atoms, and another division would give other shares.", "caution": "Some of these results are doubtful; see the notes after them.", "zero_of_the_shifts": "The blank only adds HfO₂ to HfO₂, which should shift nothing, yet its vacuum step lies 0.26 ± 0.05 V from that of the stack with no layer, for an unknown cause. So the zero of these shifts is unsure by about that much, and those from the blank were mostly more negative than the measured ones.", "threshold_shift_of_all_cells_V": {"mean": -0.48, "standard_error": 0.07, "cells": 128, "mean_from_the_stack_with_no_layer": -0.215}, "r2SCAN": {"vacuum_step_hafnia_less_silica_eV": 0.007, "slab_gap_eV": 2.688, "highest_filled_state_shares": {"O": 0.94, "Si": 0.0, "Hf": 0.04, "Nd": 0.02, "Sm": 0.0}, "lowest_empty_state_shares": {"O": 0.51, "Si": 0.48, "Hf": 0.0, "Nd": 0.01, "Sm": 0.0}, "threshold_shift_V": -1.402, "largest_force_left_eV_per_angstrom": 0.108, "dopants": {"Nd": {"effective_coordination_number": 5.33, "oxygen_bond_angstrom": 2.331, "share_of_its_oxygens_on_Si": 0.31, "share_of_its_oxygens_on_Hf": 0.76}, "Sm": {"effective_coordination_number": 5.55, "oxygen_bond_angstrom": 2.32, "share_of_its_oxygens_on_Si": 0.17, "share_of_its_oxygens_on_Hf": 0.75}}, "Si_O_Si_bridges": 42, "oxygens_on_one_Si": 11, "O_O_bonds": 0}, "structure_from_the_learned_potentials": {"cell_angstrom": [10.5, 10.5, 30.0], "elements": "O O Si O Si O O O O O Si Si O O O O O O O Si O O Si O O O O O Si O O O O Si O Si O Si O O Si O O O Si O O O Si O Si Si Si Si Si O O O O O O O O O Si Si Si Si O Si O Si O O O Hf O O O O O O O Hf Hf O O O O O Hf Hf O O O O O O Hf Hf O O Hf O Hf O O Hf Hf O Hf Hf O O Hf O Hf O O Hf O O O O O O Hf O Hf O O Hf O O O Hf O Hf Hf O O Hf Hf O O O Nd O O O Nd Sm Nd O Sm O O Nd O O O Nd Nd O", "tags": "11101100100001111100010011001010101110101001101101000000001100000111111121221212111222211121221111211111122112211222122221212222112211121122211211111111111111111111", "positions_angstrom": [[9.475, 8.312, 18.405], [10.348, 4.266, 9.846], [1.325, 0.697, 9.586], [2.556, 7.418, 8.963], [7.445, 0.552, 14.703], [8.51, 1.441, 13.776], [2.048, 0.667, 8.136], [3.734, 3.728, 6.202], [1.439, 9.622, 10.067], [0.396, 8.59, 7.918], [4.088, 7.032, 8.612], [5.14, 9.681, 7.083], [4.251, 5.845, 7.525], [7.162, 9.583, 14.071], [4.423, 1.163, 11.548], [9.967, 3.279, 12.389], [8.825, 5.502, 11.532], [0.242, 6.254, 16.981], [7.866, 5.01, 7.813], [4.957, 4.532, 6.887], [5.914, 10.472, 8.285], [8.266, 10.495, 9.304], [1.022, 4.642, 8.776], [4.654, 8.32, 7.823], [1.928, 1.557, 10.792], [9.084, 8.031, 12.492], [7.579, 8.41, 8.114], [7.849, 2.363, 8.553], [10.193, 4.587, 11.457], [9.134, 9.117, 6.041], [6.042, 1.282, 14.847], [1.551, 3.405, 7.864], [6.986, 4.234, 10.165], [1.189, 8.236, 9.266], [4.926, 8.046, 12.546], [8.945, 8.038, 10.961], [9.772, 8.186, 15.483], [7.139, 3.821, 8.633], [3.552, 6.021, 11.992], [9.204, 5.132, 5.67], [2.517, 4.922, 11.377], [6.347, 9.361, 6.008], [3.873, 10.435, 6.41], [2.305, 4.999, 9.754], [0.147, 6.775, 15.437], [7.524, 7.031, 5.927], [6.312, 5.973, 11.989], [10.348, 1.357, 9.343], [2.306, 0.413, 6.552], [2.746, 1.52, 13.503], [7.704, 5.474, 6.265], [7.001, 9.549, 9.108], [0.225, 5.644, 6.058], [2.143, 3.384, 6.322], [7.676, 8.526, 6.488], [5.615, 3.677, 8.104], [6.231, 4.824, 5.858], [2.024, 1.841, 5.819], [4.939, 6.863, 9.963], [8.358, 1.766, 11.115], [0.423, 7.21, 5.602], [0.58, 5.734, 7.652], [1.295, 9.807, 5.887], [1.266, 4.502, 5.493], [0.193, 8.676, 6.327], [4.956, 6.802, 11.586], [7.325, 4.803, 11.601], [8.759, 1.472, 9.581], [7.443, 8.558, 10.489], [8.555, 2.462, 12.559], [3.093, 3.538, 11.894], [3.067, 1.891, 11.941], [9.166, 6.918, 22.672], [3.796, 8.975, 14.886], [7.417, 9.67, 24.446], [5.669, 8.381, 24.066], [5.207, 2.759, 19.238], [2.171, 4.398, 22.482], [5.567, 5.378, 18.643], [3.921, 1.988, 24.504], [7.413, 5.542, 20.842], [0.23, 3.088, 20.307], [3.808, 8.17, 20.594], [9.173, 3.139, 24.07], [0.418, 0.554, 22.971], [5.675, 4.389, 22.485], [0.422, 1.988, 24.499], [9.276, 5.354, 18.742], [7.627, 3.136, 19.928], [3.949, 5.242, 20.722], [9.167, 8.382, 24.064], [9.122, 9.659, 20.357], [3.914, 9.672, 24.44], [7.418, 7.23, 24.492], [2.102, 5.511, 18.882], [2.473, 2.755, 19.115], [2.222, 0.044, 18.915], [3.969, 0.338, 20.835], [7.418, 5.799, 22.966], [2.002, 4.224, 20.358], [4.12, 6.656, 16.853], [9.633, 5.591, 14.876], [5.67, 9.441, 20.343], [9.158, 0.358, 18.634], [2.094, 9.274, 20.437], [3.916, 7.232, 24.492], [3.918, 4.427, 24.438], [3.89, 1.301, 18.957], [9.599, 9.669, 16.883], [0.414, 9.673, 24.436], [3.917, 5.801, 22.966], [5.831, 4.257, 20.33], [5.422, 8.084, 18.778], [7.423, 1.986, 24.507], [3.919, 0.554, 22.978], [0.42, 4.428, 24.433], [0.468, 6.795, 19.008], [5.672, 9.64, 22.487], [2.169, 6.92, 22.668], [5.673, 3.136, 24.072], [2.171, 1.668, 22.684], [7.489, 8.424, 20.461], [5.668, 6.914, 22.676], [7.422, 0.343, 20.86], [2.166, 9.644, 22.482], [9.171, 4.393, 22.482], [2.172, 3.14, 24.068], [5.672, 1.665, 22.69], [9.143, 4.68, 16.733], [2.139, 7.977, 18.61], [9.169, 1.668, 22.686], [7.42, 0.551, 22.979], [0.387, 0.298, 20.831], [10.255, 3.095, 17.138], [0.742, 0.129, 16.69], [2.168, 8.384, 24.061], [7.291, 3.774, 16.79], [3.896, 6.743, 18.947], [0.418, 5.803, 22.96], [7.423, 4.426, 24.44], [9.163, 9.643, 22.485], [9.141, 4.257, 20.438], [5.63, 5.123, 16.439], [0.419, 7.232, 24.488], [0.342, 8.237, 20.498], [7.406, 3.626, 12.699], [7.642, 7.281, 14.28], [1.043, 5.296, 11.973], [7.538, 6.33, 16.515], [8.149, 0.334, 16.162], [4.847, 10.355, 13.396], [0.553, 1.574, 18.738], [7.419, 6.984, 18.734], [5.563, 0.137, 18.685], [3.71, 6.898, 14.527], [5.699, 6.011, 14.663], [4.102, 4.006, 15.824], [7.18, 1.723, 18.091], [3.536, 1.153, 16.923], [10.299, 7.661, 10.121], [0.4, 5.602, 20.81], [2.791, 9.396, 16.79], [2.505, 2.628, 15.6], [1.58, 6.96, 14.792]]}, "structure_after_r2SCAN": {"cell_angstrom": [10.5, 10.5, 30.0], "elements": "O O Si O Si O O O O O Si Si O O O O O O O Si O O Si O O O O O Si O O O O Si O Si O Si O O Si O O O Si O O O Si O Si Si Si Si Si O O O O O O O O O Si Si Si Si O Si O Si O O O Hf O O O O O O O Hf Hf O O O O O Hf Hf O O O O O O Hf Hf O O Hf O Hf O O Hf Hf O Hf Hf O O Hf O Hf O O Hf O O O O O O Hf O Hf O O Hf O O O Hf O Hf Hf O O Hf Hf O O O Nd O O O Nd Sm Nd O Sm O O Nd O O O Nd Nd O", "tags": "11101100100001111100010011001010101110101001101101000000001100000111111121221212111222211121221111211111122112211222122221212222112211121122211211111111111111111111", "positions_angstrom": [[9.318, 8.716, 18.306], [10.372, 4.267, 9.858], [1.304, 0.705, 9.569], [2.556, 7.418, 8.963], [7.254, 0.819, 14.656], [8.472, 1.549, 13.78], [2.048, 0.667, 8.136], [3.734, 3.728, 6.202], [1.432, 9.637, 10.056], [0.396, 8.59, 7.918], [4.088, 7.032, 8.612], [5.14, 9.681, 7.083], [4.251, 5.845, 7.525], [7.004, 9.815, 14.08], [4.409, 1.086, 11.3], [9.973, 3.34, 12.418], [8.889, 5.568, 11.497], [0.14, 6.708, 16.859], [7.866, 5.01, 7.813], [4.957, 4.532, 6.887], [5.914, 10.472, 8.285], [8.244, 10.504, 9.36], [1.022, 4.642, 8.776], [4.654, 8.32, 7.823], [1.889, 1.649, 10.716], [9.059, 8.131, 12.481], [7.579, 8.41, 8.114], [7.849, 2.363, 8.553], [10.238, 4.62, 11.468], [9.134, 9.117, 6.041], [5.864, 1.571, 14.521], [1.551, 3.405, 7.864], [7.017, 4.306, 10.149], [1.189, 8.236, 9.266], [4.916, 8.2, 12.414], [8.941, 8.058, 10.954], [9.554, 8.581, 15.387], [7.139, 3.821, 8.633], [3.591, 6.078, 11.944], [9.204, 5.132, 5.67], [2.606, 4.953, 11.304], [6.347, 9.361, 6.008], [3.873, 10.435, 6.41], [2.314, 5.055, 9.699], [-0.029, 7.198, 15.316], [7.524, 7.031, 5.927], [6.374, 6.096, 11.965], [10.326, 1.334, 9.288], [2.306, 0.413, 6.552], [2.842, 1.646, 13.313], [7.704, 5.474, 6.265], [7.001, 9.549, 9.108], [0.225, 5.644, 6.058], [2.143, 3.384, 6.322], [7.676, 8.526, 6.488], [5.615, 3.677, 8.104], [6.231, 4.824, 5.858], [2.024, 1.841, 5.819], [4.971, 6.861, 9.934], [8.385, 1.843, 11.111], [0.423, 7.21, 5.602], [0.58, 5.734, 7.652], [1.295, 9.807, 5.887], [1.266, 4.502, 5.493], [0.193, 8.676, 6.327], [4.99, 6.88, 11.566], [7.369, 4.908, 11.577], [8.754, 1.483, 9.592], [7.424, 8.528, 10.46], [8.543, 2.551, 12.556], [3.302, 3.575, 11.656], [3.15, 1.938, 11.738], [9.076, 7.392, 22.577], [3.642, 9.296, 14.792], [7.327, 10.145, 24.35], [5.579, 8.856, 23.97], [5.182, 3.191, 19.105], [2.081, 4.872, 22.387], [5.524, 5.805, 18.573], [3.831, 2.462, 24.409], [7.318, 6.016, 20.736], [0.15, 3.582, 20.168], [3.718, 8.629, 20.495], [9.083, 3.614, 23.975], [0.328, 1.028, 22.876], [5.585, 4.864, 22.39], [0.332, 2.462, 24.404], [9.188, 5.795, 18.635], [7.567, 3.608, 19.872], [3.875, 5.713, 20.625], [9.077, 8.857, 23.969], [9.046, 10.108, 20.264], [3.824, 10.147, 24.344], [7.328, 7.705, 24.397], [2.014, 5.96, 18.786], [2.486, 3.186, 19.199], [2.19, 0.472, 18.798], [3.896, 0.801, 20.74], [7.328, 6.273, 22.87], [1.922, 4.708, 20.287], [4.055, 7.029, 16.801], [9.441, 6.003, 14.791], [5.595, 9.87, 20.246], [9.079, 0.787, 18.532], [2.009, 9.738, 20.342], [3.826, 7.707, 24.396], [3.828, 4.902, 24.342], [3.845, 1.735, 18.881], [9.401, 10.059, 16.792], [0.324, 10.148, 24.341], [3.827, 6.276, 22.87], [5.761, 4.687, 20.244], [5.374, 8.499, 18.705], [7.333, 2.46, 24.411], [3.829, 1.028, 22.882], [0.33, 4.903, 24.338], [0.391, 7.248, 18.88], [5.582, 10.115, 22.392], [2.079, 7.395, 22.572], [5.583, 3.611, 23.977], [2.081, 2.143, 22.588], [7.414, 8.887, 20.395], [5.578, 7.389, 22.58], [7.336, 0.831, 20.723], [2.076, 10.118, 22.386], [9.081, 4.868, 22.387], [2.082, 3.614, 23.973], [5.582, 2.14, 22.595], [9.019, 5.091, 16.66], [2.073, 8.425, 18.478], [9.079, 2.143, 22.591], [7.33, 1.026, 22.883], [0.313, 0.751, 20.732], [10.215, 3.554, 16.937], [0.605, 0.386, 16.541], [2.078, 8.859, 23.966], [7.205, 4.108, 16.754], [3.828, 7.182, 18.866], [0.328, 6.278, 22.865], [7.333, 4.901, 24.345], [9.073, 10.118, 22.39], [9.077, 4.735, 20.358], [5.599, 5.499, 16.392], [0.329, 7.707, 24.392], [0.261, 8.702, 20.359], [7.414, 3.73, 12.669], [7.556, 7.585, 14.256], [1.142, 5.231, 11.978], [7.424, 6.707, 16.51], [7.857, 0.702, 16.17], [4.796, 10.44, 13.26], [0.525, 2.048, 18.548], [7.339, 7.376, 18.732], [5.49, 0.559, 18.577], [3.565, 7.125, 14.515], [5.694, 6.344, 14.599], [3.998, 4.533, 15.589], [7.13, 2.113, 18.168], [3.381, 1.595, 16.836], [10.302, 7.666, 10.122], [0.3, 6.095, 20.713], [2.659, 9.852, 16.703], [2.648, 2.904, 15.258], [1.355, 7.347, 14.584]]}, "notes_on_the_results": {"known_limit": "Where our DFT code holds a lanthanide's 4f shell in the core, it uses pslibrary's PAW files with an added f projector. That projector was set by agreement with VASP, so a repeat in VASP isn't wholly independent. "}, "run_times": ["melt and quench of 2 cells with the learned potential PET-MAD, 64 runs (164 atoms): 2,916 to 4,838 s each on 4 vCPUs (AMD EPYC, Intel Xeon).", "r²SCAN relaxation in our DFT code, 128 runs (164 atoms): 154 to 1,115 s each on 16 vCPUs (AMD EPYC, Intel Xeon).", "HSE06 single point in our DFT code, 4 runs (164 atoms): 474 to 1,267 s each on 16 vCPUs (AMD EPYC, Intel Xeon)."]}